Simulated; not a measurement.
{"formula": "CaMgAg4", "space_group": "P6/mmm", "property": "plasma frequency and Fermi velocity", "method": {"name": "r²SCAN", "program": "The DFT code and BoltzTraP2 26.3.1", "known_error": "In our tests on 28 metals, its plasma frequencies missed the measured ones by 13% in the median and were mostly too high, most of all in the magnets Fe and FeSn, at 1.7 and 2.6 times the measured."}, "notes": ["BoltzTraP2 interpolated the bands from 352 irreducible k-points. The sums over the Fermi surface are at 300 K, without spin–orbit coupling. The plasma frequency is Drude's, unscreened. All electrons are taken to have one mean free path λ, which isn't calculated. Correlations that make electrons heavier are left out."], "values": {"plasma_frequency_eV": 6.93, "rms_fermi_velocity_1e5_m_per_s": 10.4, "resistivity_times_mean_free_path_1e-16_ohm_m2": 10.9, "lowest_plasma_frequency_eV": 5.54, "highest_plasma_frequency_eV": 7.53, "resistivity_times_mean_free_path_along_best_axis_1e-16_ohm_m2": 9.18, "resistivity_times_mean_free_path_along_worst_axis_1e-16_ohm_m2": 17.6}, "structure": {"cell": {"a": 4.685, "c": 6.695}, "sites": [["Ca", "1a", 0, 0, 0], ["Mg", "1b", 0, 0, 0.5], ["Ag", "4h", "1/3", "2/3", 0.285]], "relaxed_in": "r²SCAN", "starting_structure": "a calculated one from the Alexandria database"}, "ground_state": {"method": "r²SCAN", "program": "dft", "energy_above_hull_meV_per_atom": 78, "magnetic_order": "none"}, "notes_on_the_results": {"notes": ["The plasma frequency is 7.53 eV in the ab plane and 5.54 along c, with a root mean square of 6.93. On their own k-mesh, these sums have 0.36 states per eV and atom at the Fermi level.", "The resistivity times λ is 9.18 × 10⁻¹⁶ Ω m² in the ab plane and 17.6 along c, with a harmonic mean of 10.9."]}, "run_times": {"this_property": ["r²SCAN single point with band energies, 2 runs (6 atoms, 486 k-points): 14 s (bands at 56 k-points) and 15 s (bands at 144 k-points) on 4 vCPUs (Intel Xeon).", "r²SCAN single point with band energies, 3 runs (6 atoms, 486 k-points): from 7 s to 12 s (both of those: bands at 320 k-points) on 16 vCPUs (Intel Xeon), summing to 27 s.", "BoltzTraP2, band interpolation and Boltzmann transport, 3 runs (6 atoms, 4 bands): from 8 s (144 irreducible k-points) to 9 s (352 irreducible k-points) on 4 vCPUs (AMD EPYC), summing to 26 s.", "Together these used 11 vCPU-minutes."]}}